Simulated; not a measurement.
{"formula": "Y8AuGe5", "space_group": "I-4", "property": "relaxed structure and formation energy", "method": {"name": "r²SCAN", "program": "dft", "known_error": "On alloys and other crystals with few anions or none in our tests, it missed measured formation enthalpies by 0.05 eV per atom and volumes by 1.5% on average. Its competing phases and elements may have used any of our builds. Put on one zero, their energies agreed within 0.13 meV per atom in nine of ten, but about one magnetic run in fifty ended in another state."}, "notes": ["A learned potential took the relaxation's first steps, and DFT finished it. No distortion of lower symmetry was looked for, except any that an order of spins or orbitals brings, so the crystal may be unstable against one.", "The values with spin–orbit coupling rest on a further run, with no atom moved. All the others leave it out.", "The hull is built from a list of measured and predicted phases of these elements, in the same method. Most of those were relaxed by a learned potential and then loosely by DFT, which in a few left the potential's cell as it was.", "In our tests the cohesive energies of 22 transition metals missed by 0.4 eV per atom on average, and a compound carries its elements' errors in proportion.", "The states at the Fermi level are averaged over about 0.1 eV.", "A label such as Y1 counts that element's sites, in the structure's order.", "The formation energy is relative to hcp Y (ferromagnetic in r²SCAN, unlike the real metal; the moments lower that metal by about 40 meV per Y atom), fcc Au and diamond Ge.", "Our list of phases has no other structure of this formula, so none was compared."], "structure": {"cell": {"a": 8.825, "c": 8.911}, "sites": [["Y", "8g", 0.0657, 0.3175, 0.9415], ["Y", "8g", 0.0676, 0.1868, 0.3139], ["Au", "2a", 0, 0, 0], ["Ge", "2c", 0, 0.5, 0.25], ["Ge", "8g", 0.1273, 0.251, 0.6262]], "relaxed_in": "r²SCAN", "before_relaxation": {"source": "a calculated one from the Alexandria database", "space_group": "I-4", "cell": {"a": 8.857, "c": 8.923}, "sites": [["Y", "8g", 0.0654, 0.3193, 0.9425], ["Y", "8g", 0.0691, 0.1865, 0.3142], ["Au", "2a", 0, 0, 0], ["Ge", "2c", 0, 0.5, 0.25], ["Ge", "8g", 0.1277, 0.2502, 0.6273]]}}, "values": {"formation_energy_eV_per_atom": -0.943, "energy_above_hull_meV_per_atom": 45, "cohesive_energy_eV_per_atom": 4.93, "band_gap_eV": 0.0, "states_at_fermi_level_per_eV_per_atom": 0.5, "unenhanced_sommerfeld_coefficient_mJ_per_K2_per_mol_of_atoms": 1.17, "density_g_per_cm3": 6.08, "volume_Å3_per_atom": 24.78, "magnetic_order": "none", "formation_energy_with_spin_orbit_eV_per_atom": -0.952, "band_gap_with_spin_orbit_eV": 0.0, "states_at_fermi_level_with_spin_orbit_per_eV_per_atom": 0.45, "dimensions_of_bonding": 3, "is_polar": false, "nearest_neighbours_Å": {"Y–Ge": 2.88, "Y–Au": 2.91}, "neighbours": {"Y1": "5 Ge at 2.88 to 3.24 Å, 1 Au at 2.91 Å and 3 Y (1 at 3.42, 1 at 3.43 and 1 at 3.51 Å)", "Y2": "5 Ge at 2.88 to 3.25 Å, 1 Au at 3.30 Å and 3 Y (1 at 3.43 and 2 at 3.51 Å)", "Au": "8 Y (4 at 2.91 and 4 at 3.30 Å)", "Ge1": "8 Y (4 at 2.88 and 4 at 3.24 Å)", "Ge2": "8 Y at 2.88 to 3.25 Å"}, "lowest_mixture_of_other_formulas": [{"formula": "Y4Ge3", "space_group": "I-43d", "share_of_atoms": 0.667, "formation_energy_eV_per_atom": -1.013, "structure_is_by_analogy": true}, {"formula": "Y5Ge3", "space_group": "P6_3/mcm", "share_of_atoms": 0.191, "formation_energy_eV_per_atom": -0.927, "structure_is_from": "the Materials Project"}, {"formula": "YAu", "space_group": "Cmcm", "share_of_atoms": 0.143, "formation_energy_eV_per_atom": -0.957, "structure_is_from": "the Materials Project"}], "energy_above_that_mixture_meV_per_atom": 45}, "notes_on_the_results": {"notes": ["No lower state came from starting with parallel or opposed spins."]}, "run_times": {"relaxation_and_ground_state": ["The learned potential PET-MAD, first guess at the structure, which DFT may not use (14 atoms): 15 s on 4 vCPUs (AMD EPYC).", "r²SCAN single point, 2 runs (14 atoms): 24 s (96 k-points, light settings) and 42 s (3×3×3 k-mesh, spin-polarised) on 4 vCPUs (Intel Xeon).", "r²SCAN single point, 9 runs: from 9 s (14 atoms, 96 k-points, spin-polarised, light settings) to 83 s (28 atoms, 48 k-points, spin-polarised, light settings) on 16 vCPUs, summing to 3.9 min.", "r²SCAN relaxation (14 atoms, 108 k-points, 4 steps): 11 s on 16 vCPUs (AMD EPYC).", "r²SCAN single point with band energies (14 atoms, 5×5×5 k-mesh, bands at 128 k-points): 24 s on 16 vCPUs (AMD EPYC).", "r²SCAN single point with density of states (14 atoms, 4×4×4 k-mesh, 8×8×8 k-mesh for the density of states): 16 s on 16 vCPUs (AMD EPYC).", "r²SCAN+SOC single point with density of states (14 atoms, 4×4×4 k-mesh, 8×8×8 k-mesh for the density of states): 63 s on 16 vCPUs (AMD EPYC).", "Together these used 98 vCPU-minutes."]}}